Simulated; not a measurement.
{"formula": "CaAu11In", "space_group": "C2/m", "property": "relaxed structure and formation energy", "method": {"name": "r²SCAN", "program": "dft", "known_error": "On alloys and other crystals with few anions or none in our tests, it missed measured formation enthalpies by 0.05 eV per atom and volumes by 1.5% on average. Its competing phases and elements may have used any of our builds. Put on one zero, their energies agreed within 0.13 meV per atom in nine of ten, but about one magnetic run in fifty ended in another state."}, "notes": ["A learned potential took the relaxation's first steps, and DFT finished it. No distortion of lower symmetry was looked for, except any that an order of spins or orbitals brings, so the crystal may be unstable against one.", "The values with spin–orbit coupling rest on a further run, with no atom moved. All the others leave it out.", "The hull is built from a list of measured and predicted phases of these elements, in the same method. Most of those were relaxed by a learned potential and then loosely by DFT, which in a few left the potential's cell as it was.", "In our tests the cohesive energies of 22 transition metals missed by 0.4 eV per atom on average, and a compound carries its elements' errors in proportion.", "The states at the Fermi level are averaged over about 0.1 eV.", "A label such as Au1 counts that element's sites, in the structure's order.", "The formation energy is relative to fcc Ca, fcc Au and tetragonal In.", "Our list of phases has no other structure of this formula, so none was compared."], "structure": {"cell": {"a": 5.613, "b": 12.898, "c": 7.47, "beta": 110.8}, "sites": [["Ca", "2a", 0, 0, 0], ["Au", "2c", 0, 0, 0.5], ["Au", "4e", 0.25, 0.25, 0], ["Au", "8j", 0.0989, 0.3926, 0.2141], ["Au", "8j", 0.1599, 0.1753, 0.34], ["In", "2d", 0, 0.5, 0.5]], "relaxed_in": "r²SCAN", "before_relaxation": {"source": "a calculated one from the Alexandria database", "space_group": "C2/m", "cell": {"a": 5.647, "b": 13.056, "c": 7.555, "beta": 110.83}, "sites": [["Ca", "2a", 0, 0, 0], ["Au", "2c", 0, 0, 0.5], ["Au", "4e", 0.25, 0.25, 0], ["Au", "8j", 0.1003, 0.3926, 0.2144], ["Au", "8j", 0.1603, 0.1756, 0.3409], ["In", "2d", 0, 0.5, 0.5]]}}, "values": {"formation_energy_eV_per_atom": -0.218, "energy_above_hull_meV_per_atom": 35, "cohesive_energy_eV_per_atom": 3.46, "band_gap_eV": 0.0, "states_at_fermi_level_per_eV_per_atom": 0.28, "unenhanced_sommerfeld_coefficient_mJ_per_K2_per_mol_of_atoms": 0.66, "density_g_per_cm3": 15.25, "volume_Å3_per_atom": 19.44, "magnetic_order": "none", "formation_energy_with_spin_orbit_eV_per_atom": -0.216, "band_gap_with_spin_orbit_eV": 0.0, "states_at_fermi_level_with_spin_orbit_per_eV_per_atom": 0.29, "dimensions_of_bonding": 3, "is_polar": false, "nearest_neighbours_Å": {"Au–Au": 2.75, "Au–In": 2.76, "Ca–Au": 3.28}, "neighbours": {"Ca": "18 Au at 3.28 to 3.74 Å and 2 In at 3.79 Å", "Au1": "2 In at 2.81 Å, 8 Au at 2.85 Å and 2 Ca at 3.74 Å [icosahedron]", "Au2": "10 Au at 2.75 to 2.92 Å and 2 Ca at 3.52 Å [icosahedron]", "Au3": "9 Au at 2.75 to 3.24 Å, 1 In at 2.76 Å and 2 Ca at 3.46 and 3.48 Å [distorted icosahedron]", "Au4": "11 Au at 2.85 to 3.46 Å, 1 In at 2.93 Å and 1 Ca at 3.28 Å", "In": "10 Au (4 at 2.76, 2 at 2.81 and 4 at 2.93 Å) and 2 Ca at 3.79 Å [distorted icosahedron]"}, "lowest_mixture_of_other_formulas": [{"formula": "CaAu6", "space_group": "C2/c", "share_of_atoms": 0.538, "formation_energy_eV_per_atom": -0.388, "structure_is_from": "OQMD"}, {"formula": "Au5In", "space_group": "R32", "share_of_atoms": 0.462, "formation_energy_eV_per_atom": -0.095, "structure_is_from": "Alexandria"}], "energy_above_that_mixture_meV_per_atom": 35}, "notes_on_the_results": {"notes": ["No lower state came from starting with parallel spins."]}, "run_times": {"relaxation_and_ground_state": ["The learned potential PET-MAD, first guess at the structure, which DFT may not use (13 atoms): 14 s on 4 vCPUs (AMD EPYC).", "r²SCAN single point, 2 runs (13 atoms): 23 s (45 k-points, spin-polarised) and 32 s (160 k-points, light settings) on 4 vCPUs (Intel Xeon).", "r²SCAN single point, 3 runs (13 atoms): from 17 s (160 k-points, spin-polarised, light settings) to 40 s (384 k-points) on 16 vCPUs (Intel Xeon), summing to 81 s.", "r²SCAN relaxation, 2 runs (13 atoms): 28 s (160 k-points, 6 steps) and 43 s (384 k-points, 4 steps) on 16 vCPUs (Intel Xeon).", "r²SCAN single point with band energies (13 atoms, 192 k-points, bands at 294 k-points): 65 s on 16 vCPUs (Intel Xeon).", "r²SCAN single point with density of states (13 atoms, 80 k-points, 640-point k-mesh for the density of states): 24 s on 16 vCPUs (Intel Xeon).", "r²SCAN+SOC single point with density of states (13 atoms, 80 k-points, 640-point k-mesh for the density of states): 2.8 min on 16 vCPUs (Intel Xeon).", "Together these used 1.9 vCPU-hours."]}}